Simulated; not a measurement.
{"formula": "AuN2Te", "space_group": "P-1", "property": "band gap", "method": {"name": "HSE06, without phonons or spin–orbit coupling, but for the values that name the coupling", "program": "dft", "known_error": "In our tests on 150 semiconductors to which it gave 1 to 4 eV, HSE06 missed the measured gap by 0.3 eV on average, and was up to about 1 eV too narrow in ionic ones."}, "notes": ["HSE06's band edges were sought on its k-mesh, at points where the ground state's bands lie at or near their edges, and where its own levels pointed to a narrower gap. So a place that symmetry doesn't fix is usually taken from those bands, and is only rough.", "The change that spin–orbit coupling makes to the gap is from HSE06 made self-consistent with it.", "In our tests on 16 gaps under 4 eV, HSE06 with the coupling was 0.2 eV narrower than measured on average, and it can be 1 eV narrower in an ionic crystal.", "Coordinates of k are in the reciprocal axes of the conventional cell."], "caution": "The crystal's structure or ground state is in some doubt; see the notes after the results.", "values": {"band_gap_eV": 1.47, "gap_type": "indirect", "valence_top_at": "zone-boundary point k = (0, 0.5, 0)", "conduction_bottom_at": "near k = (−0.26, 0.05, 0.08)", "least_direct_gap_eV": 1.93, "least_direct_gap_at": "near k = (−0.16, 0.4, 0.27)", "band_gap_with_spin_orbit_eV": 1.13, "least_direct_gap_with_spin_orbit_eV": 1.84}, "structure": {"cell": {"a": 3.938, "b": 6.424, "c": 8.273, "alpha": 80.98, "beta": 91.47, "gamma": 93.13}, "sites": [["Au", "1a", 0, 0, 0], ["Au", "1e", 0.5, 0.5, 0], ["N", "2i", -0.1069, 0.3185, 0.399], ["N", "2i", 0.0883, 0.2103, 0.38], ["Te", "2i", 0.4918, 0.7968, 0.1756]], "relaxed_in": "r²SCAN+rVV10", "starting_structure": "a calculated one from the Alexandria database"}, "ground_state": {"method": "r²SCAN+rVV10", "program": "dft", "energy_above_hull_meV_per_atom": 64, "band_gap_eV": 1.14, "band_gap_with_spin_orbit_eV": 0.81, "magnetic_order": "none"}, "notes_on_the_results": {"notes": ["The remaining notes are on the crystal's structure and ground state.", "The crystal's relaxation moved far from the starting structure."]}, "run_times": {"this_property": ["HSE06 single point with band energies, 2 runs (8 atoms): 9 s (20 k-points, bands at 2 k-points) and 21 s (84 k-points, bands at 4 k-points) on 16 vCPUs (AMD EPYC).", "HSE06+SOC single point with band energies (8 atoms, 20 k-points, bands at 2 k-points): 59 s on 16 vCPUs (AMD EPYC).", "Together these used 24 vCPU-minutes."]}}